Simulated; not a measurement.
{"title": "Diffusion of W through hexagonal VN, by V vacancies", "series": ["Guests in hexagonal VN, on the V site", "W in conducting nitrides, on a metal's site"], "method": "Plane-wave PAW DFT in our DFT code, in a neutral periodic cell of the ideal crystal, of fixed size, at 0 K, with no zero-point energy or spin–orbit coupling. The learned potential PET-OMat-S 1.0 proposed starting structures, and gives none of the values. r²SCAN relaxed them with quicker settings: a 2×2×2 k-mesh, a smearing of 0.2 eV, coarser grids, larger cores for a host's late metals, and plane waves that fade out around 390 eV. r²SCAN's energies are single points at those structures, on a 6×6×6 mesh (interpolated from a coarser one) with that cutoff at 510 eV and a search for lower electronic and magnetic states, and are extrapolated from a smearing of 0.1 eV to none. PBEsol, RPBE and optB86b-vdW gave single points on the coarse mesh, with spin only where r²SCAN has moments and with those structures stretched to each one's own lattice, and take r²SCAN's correction for the mesh. ", "search": "The potential found 9 forms and tried 27 paths between them. r²SCAN then made 7 relaxations, screened the saddles that could matter by single points, and made 4 climbing-image elastic bands, from bent starts. No saddle's vibrations were calculated. The search allows one vacancy, within 4.8 Å of the guest, and at most one host atom on a wrong site, so it leaves out clusters of vacancies. This is diffusion through the perfect lattice, while in a real film grain boundaries are often much faster.", "definitions": "The migration barrier is the highest saddle of the lowest path found on which the guest can travel without end, over the defect's lowest form. The pair has to travel as a whole, so the vacancy must also get round the guest, or leave it and come back. A binding energy is positive where the two attract. The activation energies are the highest saddle over the lone guest on its site, with and without the cost of making the vacancy, and hold at low temperature while few guests are paired. But where a vacancy costs less than the binding energy, most guests on these sites are paired in equilibrium, so the one with equilibrium vacancies counts from the pair, and equals the migration barrier. Clusters aren't allowed for. A guest that prefers another sort of site has to pay that difference too. A removed host atom goes to a reservoir at either of two limits. Each is where the host meets that pure element (body-centred cubic V; N₂ gas) or, if that comes first, where the other element's vacancies cost nothing. Each method has its own limits, which are named as in r²SCAN. These are outer bounds, which ignore antisites, the host's other compounds and any that the guest would form. A relaxation volume is by how much the defect would swell the crystal at a fixed shape (which the bulk modulus also assumes), and directions are on the conventional cell's three axes.", "known_errors": "Against measurements, the main method's activation energies with equilibrium vacancies, taken at a pure element's chemical potential or midway between the two and not at these records' narrower limits, were 51% off on average (2.25 eV, and at worst 101% too high, for Mo in MoSi₂) for 10 cases in TiC, ZrC, NbC, NiAl, MoSi₂, TiSi₂, CoSi₂ and TiN, and 9 were too high. That misses our mark for the values. The other functionals erred alike. The cell's size and the search's limits explain a part. The rest, which wasn't tested, is probably that real samples are off stoichiometry, and diffuse by clusters of defects or along boundaries. So diffusion in a real film may be many decades faster. The barrier wasn't checked apart from the other terms. In tests, a final mesh 1.6 times as dense moved 9 barriers by 0.01 eV on average (0.4% of their size, and 0.03 eV at most), and 21 vacancies' formation energies by 0.03 eV on average (1.4% of their size, and 0.13 eV at most). Cells of twice the size moved 14 barriers by 0.09 eV on average (3.0% of their size, and 0.39 eV at most), and 12 vacancies' formation energies by 0.07 eV on average (2.3% of their size, and 0.29 eV at most). VASP in our DFT code's place moved 7 barriers by 0.01 eV on average (0.3% of their size, and 0.02 eV at most), and 4 vacancies' formation energies by 0.01 eV on average (0.3% of their size, and 0.02 eV at most). The search can miss a lower path or form. Of 53 routes that a test searched again, twice as hard and with other potentials, 4 ended with a saddle or a resting form over 0.1 eV lower, and 2 with one that much higher, by up to 23% of the barrier. Binding energies are less sure in proportion. The denser mesh moved 7 of them by 0.03 eV on average (9% of their size, and 0.06 eV at most), and the larger cells moved 10 by 0.04 eV (10%, and 0.14 eV at most).", "host": {"name": "hexagonal VN", "structure": "WC type", "space_group": "P-6m2 (187)", "r²SCAN lattice constants, Å": [2.728, 2.728, 2.633], "r²SCAN bulk modulus, GPa": 359, "supercell": "128 sites, at least 10.53 Å from their images", "formation energy, eV per atom": {"r²SCAN": -1.35, "PBEsol": -1.38, "RPBE": -0.97, "optB86b-vdW": -1.37}, "r²SCAN mean Bader charges, e": {"V": 1.49, "N": -1.49}, "r²SCAN chemical potentials, in eV from the pure elements'": {"V-rich": {"V": 0.0, "N": -2.71}, "N-rich": {"V": -2.71, "N": 0.0}}}, "values": {"migration barrier, eV": {"r²SCAN": 3.82, "PBEsol": 3.65, "RPBE": 3.37, "optB86b-vdW": 3.58}, "vacancy's formation energy, eV": {"against pure V": {"r²SCAN": 4.66, "PBEsol": 4.79, "RPBE": 4.03, "optB86b-vdW": 4.69}, "V-rich": {"r²SCAN": 4.66, "PBEsol": 4.79, "RPBE": 4.03, "optB86b-vdW": 4.69}, "N-rich": {"r²SCAN": 1.95, "PBEsol": 2.03, "RPBE": 2.08, "optB86b-vdW": 1.96}}, "activation energy with equilibrium vacancies, eV": {"V-rich": {"r²SCAN": 7.97, "PBEsol": 7.92, "RPBE": 6.93, "optB86b-vdW": 7.77}, "N-rich": {"r²SCAN": 5.26, "PBEsol": 5.16, "RPBE": 4.98, "optB86b-vdW": 5.04}}, "binding energy of the lowest pair, eV": {"r²SCAN": 0.51, "PBEsol": 0.52, "RPBE": 0.46, "optB86b-vdW": 0.5}, "activation energy at a fixed concentration of vacancies, eV": {"r²SCAN": 3.31, "PBEsol": 3.13, "RPBE": 2.9, "optB86b-vdW": 3.08}, "r²SCAN binding energy of a pair 4.72 Å apart, partly with the quicker settings, eV": 0.0, "the path's highest hop that moves the guest": {"in which": "the guest moves 1.22 Å", "its top over the lowest pair, eV": {"r²SCAN": 3.82, "PBEsol": 3.65, "RPBE": 3.37, "optB86b-vdW": 3.58}}, "directions": "That barrier is for travel along [0 0 1] or any equivalent. A vacancy that goes further than 4.8 Å from the guest wasn't tried, and might open more directions at that barrier.", "migration barrier in all three dimensions (an upper bound), eV": {"r²SCAN": 4.06, "PBEsol": 4.16, "RPBE": 3.89, "optB86b-vdW": 4.04}, "agreement": "r²SCAN, PBEsol, RPBE and optB86b-vdW put the migration barrier from 3.37 to 3.82 eV, a spread of 12% of r²SCAN's value."}, "rates": {"about": "Each is log₁₀ of a rate in s⁻¹, as ν exp(−E/kT) with that functional's energy. ν is 8.1 THz, the frequency in a sine-shaped well of the limiting hop's r²SCAN height, length and mass. That leaves out the entropy and the number of equivalent hops, which can add two or more decades, and an error of 0.1 eV is 0.75 decades at 400 °C.", "one pair's passages over the highest saddle": {"100 °C": {"r²SCAN": -38.7, "PBEsol": -36.4, "RPBE": -32.5, "optB86b-vdW": -35.5}, "400 °C": {"r²SCAN": -15.7, "PBEsol": -14.4, "RPBE": -12.3, "optB86b-vdW": -13.9}, "800 °C": {"r²SCAN": -5.0, "PBEsol": -4.2, "RPBE": -2.9, "optB86b-vdW": -3.9}}}, "the lowest form, in r²SCAN": {"form": "The guest is on a site of V, 0.1 Å from its centre. Empty site: V (2.5 Å from the guest).", "guest's nearest atoms' distances, Å": {"N": [2.05, 2.05, 2.05, 2.12, 2.12, 2.12]}, "guest's Bader charge, e": 1.79, "guest's Bader volume, Å³": 11.1, "guest's moment, μB": 0.0, "relaxation volume, Å³": 0.9, "atoms around the guest (x y z from it, Å)": "N 1.45 -0.84 1.18; N -1.45 -0.84 1.18; N 0.00 1.68 1.18; N 0.00 1.58 -1.42; N -1.37 -0.79 -1.42; N 1.37 -0.79 -1.42; V -1.37 2.39 -0.10; V -2.75 -0.01 -0.10; V 1.37 2.39 -0.10; V 1.38 -2.38 -0.10; V 2.75 -0.01 -0.10; V -1.38 -2.38 -0.10; V 0.00 0.00 -2.77; N 2.72 1.57 1.23; N -2.72 1.57 1.23; N 0.00 -3.14 1.23; N 2.73 1.58 -1.42; N 0.00 -3.15 -1.42; N -2.73 1.58 -1.42"}, "the highest saddle, in r²SCAN": {"on a hop in which": "the guest moves 1.22 Å", "guest's nearest atoms' distances, Å": {"N": [1.87, 1.88, 1.88]}, "guest's Bader charge, e": 1.59, "guest's Bader volume, Å³": 14.4, "guest's moment, μB": 0.3, "relaxation volume, Å³": 5.3, "atoms around the guest (x y z from it, Å)": "N 1.62 -0.94 0.13; N 0.00 1.87 0.13; N -1.62 -0.93 0.13; V 2.75 -0.01 -1.19; V 1.36 2.39 -1.19; V 1.38 -2.38 -1.19; V -1.39 -2.37 -1.19; V -1.37 2.39 -1.19; V -2.75 -0.01 -1.19; N 1.44 -0.83 -2.55; N 0.00 1.67 -2.55; N -1.45 -0.83 -2.55; V 2.73 -0.01 1.47; V 1.38 -2.36 1.47; V 1.35 2.37 1.47; V -1.38 -2.36 1.47; V -2.73 -0.01 1.47; V -1.36 2.38 1.47; N 2.73 1.58 0.14; N 0.00 -3.15 0.14; N -2.73 1.58 0.14; N 1.43 -0.82 2.86"}, "path": {"about": "Energies here are r²SCAN's with the quicker settings, over form A, which is the lowest with the final ones. These hops can be repeated without end, and each round advances the guest by 2.63 Å along [0 0 1] on average.", "forms": {"A": {"energy, eV": 0.0, "form": "The guest is on a site of V, 0.1 Å from its centre. Empty site: V (2.5 Å from the guest)."}, "B": {"energy, eV": 3.74, "form": "The guest lies off the sites, 1.31 Å from the nearest. Empty sites: V (1.3 Å from the guest), V (1.3 Å from the guest)."}, "C": {"energy, eV": 0.48, "form": "The guest is on a site of V, 0.01 Å from its centre. Empty site: V (3.8 Å from the guest)."}, "D": {"energy, eV": 0.52, "form": "The guest is on a site of V, 0.04 Å from its centre. Empty site: V (2.7 Å from the guest)."}}, "hops": [{"from": "A", "to": "B", "in which": "the guest moves 1.22 Å", "top, eV": 3.75}, {"from": "B", "to": "A", "in which": "the guest moves 1.22 Å", "top, eV": 3.75}, {"from": "A", "to": "C", "in which": "an atom of V moves 2.69 Å", "top, eV": 2.81}, {"from": "C", "to": "D", "in which": "an atom of V moves 2.41 Å", "top, eV": 2.95}, {"from": "D", "to": "C", "in which": "an atom of V moves 2.41 Å", "top, eV": 2.95}, {"from": "C", "to": "A", "in which": "an atom of V moves 2.69 Å", "top, eV": 2.81}]}, "run_times": ["r²SCAN relaxation of the perfect supercell, in our DFT code (128 atoms): 50 s on 16 vCPUs (AMD EPYC).", "r²SCAN single points at the full cutoff, on the fine mesh with a search for lower electronic states, and on the coarse mesh, in our DFT code, 6 runs (127 to 128 atoms): 379 to 1,615 s each on 32 vCPUs (AMD EPYC, Intel Xeon).", "single points in PBEsol, RPBE, optB86b-vdW, in our DFT code, 4 runs (127 to 128 atoms): 97 to 3,291 s each on 8 vCPUs (AMD EPYC, Intel Xeon).", "relaxations of a reference crystal or molecule in each functional, in our DFT code, 8 runs (1 to 2 atoms): 8 to 26 s each on 8 vCPUs (AMD EPYC).", "a search for forms and paths with the learned potential PET-OMat-S 1.0, which only proposes structures (127 atoms): 337 s on 8 vCPUs (AMD EPYC).", "a stretch of the search for the lowest path, which is many r²SCAN relaxations and elastic bands, in our DFT code, 3 runs (127 atoms): 3 to 4,101 s each on 16 vCPUs (AMD EPYC, Intel Xeon).", "single points in HSE06, in our DFT code (127 atoms): 8,408 s on 32 vCPUs (Intel Xeon).", "a search for single sites' forms with the learned potential PET-OMat-S 1.0, which only proposes structures, 2 runs (127 to 128 atoms): 92 to 734 s each on 4 vCPUs (AMD EPYC).", "r²SCAN relaxations of one site, in our DFT code, 2 runs (127 to 128 atoms): 66 to 193 s each on 8 vCPUs (AMD EPYC, Intel Xeon)."]}